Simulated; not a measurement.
{"formula": "Bi2Ti3(PO4)6", "space_group": "R3", "property": "relaxed structure and formation energy", "method": {"name": "r²SCAN", "program": "dft", "known_error": "On oxides and halides in our tests, it missed measured formation enthalpies by 0.07 eV per atom and volumes by 1% on average. Its competing phases and elements may have used any of our builds. Put on one zero, their energies agreed within 0.13 meV per atom in nine of ten, but about one magnetic run in fifty ended in another state."}, "notes": ["A learned potential took the relaxation's first steps, and DFT finished it. No distortion of lower symmetry was looked for, except any that an order of spins or orbitals brings, so the crystal may be unstable against one.", "The values with spin–orbit coupling rest on a further run, with no atom moved. All the others leave it out. In our tests on four compounds of Pb, formation energies lay 0.12 eV per atom below measured enthalpies on average without the coupling, and 0.03 below with it.", "The hull is built from a list of measured and predicted phases of these elements, in the same method. Most of those were relaxed by a learned potential and then loosely by DFT, which in a few left the potential's cell as it was.", "In our tests the cohesive energies of 22 transition metals missed by 0.4 eV per atom on average, and a compound carries its elements' errors in proportion.", "Without spin–orbit coupling, which lowers free atoms of Tl, Pb, Bi and Po, the cohesive energy is too high.", "A label such as Bi1 counts that element's sites, in the structure's order.", "Our list of phases has no other structure of this formula, so none was compared.", "The relaxed crystal is itself among the listed phases, one from the Materials Project."], "structure": {"cell": {"a": 8.387, "c": 22.647}, "sites": [["Bi", "3a", 0, 0, -0.0007], ["Bi", "3a", 0, 0, 0.4687], ["Ti", "3a", 0, 0, 0.1552], ["Ti", "3a", 0, 0, 0.6375], ["Ti", "3a", 0, 0, 0.838], ["P", "9b", -0.0013, 0.3528, 0.5791], ["P", "9b", 0.0187, 0.7263, 0.742], ["O", "9b", 0.0073, 0.4535, 0.635], ["O", "9b", 0.0215, 0.8372, 0.0811], ["O", "9b", 0.0454, 0.826, 0.6832], ["O", "9b", 0.078, 0.8665, 0.7912], ["O", "9b", 0.0863, 0.8489, 0.4156], ["O", "9b", 0.1544, 0.4741, 0.8646], ["O", "9b", 0.1852, 0.46, 0.2531], ["O", "9b", 0.1926, 0.4471, 0.5516]], "relaxed_in": "r²SCAN", "before_relaxation": {"source": "a calculated one from the Alexandria database", "space_group": "R3", "cell": {"a": 8.539, "c": 22.762}, "sites": [["Bi", "3a", 0, 0, 0], ["Bi", "3a", 0, 0, 0.4705], ["Ti", "3a", 0, 0, 0.1572], ["Ti", "3a", 0, 0, 0.6377], ["Ti", "3a", 0, 0, 0.8375], ["P", "9b", 0.0009, 0.3525, 0.5791], ["P", "9b", 0.0189, 0.7271, 0.7421], ["O", "9b", 0.0093, 0.449, 0.636], ["O", "9b", 0.0133, 0.8336, 0.0802], ["O", "9b", 0.037, 0.8233, 0.683], ["O", "9b", 0.0775, 0.8673, 0.791], ["O", "9b", 0.0808, 0.8443, 0.4169], ["O", "9b", 0.155, 0.475, 0.8658], ["O", "9b", 0.1834, 0.4637, 0.2513], ["O", "9b", 0.1914, 0.4494, 0.5509]]}}, "values": {"formation_energy_eV_per_atom": -2.476, "energy_above_hull_meV_per_atom": 66, "cohesive_energy_eV_per_atom": 5.54, "band_gap_eV": 2.99, "gap_is_direct": false, "least_direct_gap_eV": 3.0, "density_g_per_cm3": 4.08, "volume_Å3_per_atom": 13.14, "magnetic_order": "none", "formation_energy_with_spin_orbit_eV_per_atom": -2.447, "band_gap_with_spin_orbit_eV": 2.94, "least_direct_gap_with_spin_orbit_eV": 2.97, "dimensions_of_bonding": 3, "is_polar": true, "nearest_neighbours_Å": {"P–O": 1.5, "Ti–O": 1.84, "Bi–O": 2.12}, "neighbours": {"Bi1": "6 O (3 at 2.36 and 3 at 2.51 Å)", "Bi2": "3 O at 2.12 Å [BiO₃ trigonal pyramid]", "Ti1": "6 O (3 at 1.84 and 3 at 2.23 Å) [TiO₆ octahedron, uneven bonds, angles 69 to 98°]", "Ti2": "6 O (3 at 1.93 and 3 at 1.98 Å) [TiO₆ octahedron, angles 86 to 95°]", "Ti3": "6 O (3 at 1.88 and 3 at 1.93 Å) [TiO₆ octahedron]", "P1 and P2": "4 O at 1.50 to 1.58 Å", "O1": "1 P at 1.50 Å and 1 Bi at 2.51 Å (P–O–Bi 111°)", "O2": "1 P at 1.55 Å, 1 Ti at 2.23 Å and 1 Bi at 2.36 Å", "O3, O4, O6, O7 and O8": "1 P at 1.51 to 1.58 Å and 1 Ti at 1.84 to 1.98 Å (P–O–Ti 134 to 168°)", "O5": "1 P at 1.54 Å and 1 Bi at 2.12 Å (P–O–Bi 138°)"}, "shortest_distances_of_other_pairs_Å": {"Bi–Ti": 3.53}, "lowest_mixture_of_other_formulas": [{"formula": "Ti2O(PO4)2", "space_group": "C2/m", "share_of_atoms": 0.371, "formation_energy_eV_per_atom": -2.845, "structure_is_by_analogy": true}, {"formula": "BiPO4", "space_group": "P2_1/c", "share_of_atoms": 0.343, "formation_energy_eV_per_atom": -2.089, "structure_is_from": "the Materials Project"}, {"formula": "TiP2O7", "space_group": "P2_1/c", "share_of_atoms": 0.286, "formation_energy_eV_per_atom": -2.691, "structure_is_by_analogy": true}], "energy_above_that_mixture_meV_per_atom": 66}, "notes_on_the_results": {"notes": ["Through its 6 O, Bi1 shares a face with 1 Ti, and corners with 6 P. Through its 3 O, Bi2 shares corners with 3 P. Through its 6 O, Ti1 shares a face with 1 Bi, and corners with 6 P. Through their 6 O, Ti2 and Ti3 each share corners with 6 P. Through its 4 O, P1 shares corners with 1 Bi and 3 Ti. Through its 4 O, P2 shares corners with 2 Bi and 3 Ti.", "The formation energy is relative to rhombohedral Bi, ω-Ti (lower in r²SCAN than its usual form), black P (measured enthalpies usually start from red P or else from white P, which lies higher) and O₂ molecules.", "No moments survive from a start with parallel spins.", "The band gap is indirect, from the zone-boundary point k = (0, 0.5, 1) to Γ. The least direct gap lies at the zone-boundary point k = (0, 0.5, 1). Here k is in the reciprocal axes of the conventional cell.", "Without spin–orbit coupling, a wide gap in r²SCAN of an oxide of Bi is typically within about 10% of the measured edge of absorption."]}, "run_times": {"relaxation_and_ground_state": ["The learned potential PET-MAD, first guess at the structure, which DFT may not use (35 atoms): 19 s on 4 vCPUs (AMD EPYC).", "r²SCAN single point, 2 runs (35 atoms): 13 s (25 k-points, spin-polarised) and 16 s (98 k-points) on 16 vCPUs (AMD EPYC).", "r²SCAN single point (35 atoms, 16 k-points): 15 s on 4 vCPUs (AMD EPYC).", "r²SCAN relaxation (35 atoms, 25 k-points, 8 steps): 17 s on 16 vCPUs (AMD EPYC).", "r²SCAN single point with band energies, 2 runs (35 atoms, 25 k-points): 21 s (bands at 44 k-points) and 32 s (bands at 63 k-points) on 16 vCPUs (AMD EPYC).", "r²SCAN+SOC single point with band energies (35 atoms, 16 k-points, bands at 7 k-points): 22 s on 16 vCPUs (AMD EPYC).", "Together these used 35 vCPU-minutes."]}}